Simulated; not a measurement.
{"formula": "WMoS4", "space_group": "Amm2", "property": "point defect", "of": {"defect": "S vacancy", "site": ["S", "4d", 0, 0.1233, 0.3319]}, "method": {"name": "DD-RSH-CAM supercell at one k-point, with the atoms held where r²SCAN+rVV10 left them after a search in PBEsol, and corrected for its size", "program": "VASP 6.6.1, with our DFT code for the band gap and the permittivities, and pydefect 0.10.1 for the correction", "known_error": "Seven anion vacancies' levels were 0.2 eV from measured ones on average."}, "notes": ["Charges from +2 to −4 were calculated, in a supercell of 54 atoms whose images lie 9.5 Å apart. There, at one mean-value k-point, away from Γ, VASP relaxed 15 defect structures with PBEsol, and then, with r²SCAN+rVV10, the best at each charge that the defect held. A relaxation stops, often at its first step in the second functional, once it is predicted to gain under 4 meV more in the first or 8 meV in the second, and that gain is counted. One that runs out of steps may have up to 50 meV left. The size correction (after Kumagai and Oba) uses a static permittivity of 5.3 to 14.0 by axis. Of two sites it is on the one that is lowest at a charge of +2, by 0.06 eV in PBEsol. Its other charges were started only there, and on another site its levels may differ.", "The remaining notes are on the crystal's structure and ground state.", "The gap in r²SCAN+rVV10 is typically 20 to 30% too narrow, by our tests."], "caution": "The crystal's structure or ground state is in some doubt; see the notes after the results.", "structure": {"cell": {"a": 3.179, "b": 12.642, "c": 5.488}, "sites": [["W", "2a", 0, 0, 0], ["Mo", "2b", 0.5, 0, 0.4978], ["S", "4d", 0, 0.1233, 0.3319], ["S", "4e", 0.5, 0.1231, 0.8329]], "relaxed_in": "r²SCAN+rVV10", "starting_structure": "a calculated one from the Open Quantum Materials Database"}, "values": {"host_band_gap_eV": 1.58, "stable_charges": [0, -1], "transition_levels": [{"charges": "0/-1", "above_valence_band_eV": 0.85, "below_conduction_band_eV": 0.72}]}, "ground_state": {"method": "r²SCAN+rVV10", "program": "our DFT code", "energy_above_hull_meV_per_atom": 3, "magnetic_order": "none"}, "notes_on_the_results": {"notes": ["VASP then ran DD-RSH-CAM on three of the defect's structures and on the perfect cell, with the atoms held. Those are the states that were stable in r²SCAN or might become so, and the hybrid hasn't tested any other charge. The valence-band top is the perfect cell's highest level, moved by r²SCAN's step from its k-point to the true top, and the gap of 1.6 eV is DD-RSH-CAM's by our DFT code. These values leave out spin–orbit coupling, which narrows the ground state's gap by 0.04 eV. DD-RSH-CAM's share of exact exchange falls from 100% at short range to 9% at long range, which is the inverse of the crystal's electronic permittivity, and is half way between at 0.3 Å. Where a band edge is made of d levels whose shell isn't full, DD-RSH-CAM's gap can be far too wide: by 1 to 3 eV in the monoxides from MnO to NiO (Liu et al., 2020, J. Phys.: Condens. Matter 32, 015502). In our tests it is 0.7 eV too wide in TiO₂, whose shell is empty, and in LiCoO₂, whose cobalt has no moment, it is 6.5 eV where HSE06 gives 4.2.", "As the Fermi level rises through the gap, the defect's charge goes from 0 to −1. (0/−1) lies 0.85 eV above the valence-band top and 0.72 eV below the conduction-band bottom. No positive state was found to be stable in the gap.", "Counting from the valence-band top, the study from r²SCAN+rVV10's energies, in HSE06's gap of 1.5 eV, has (0/−1) at 0.92 eV. That puts (0/−1) 0.61 eV below HSE06's conduction-band bottom.", "At a charge of 0, its nearest W (at first 2.40 Å away) moves by under 0.05 Å on average, and its 2 nearest Mo (at first 2.41 Å away) move by under 0.05 Å on average. At a charge of −1, with one unpaired electron and 68% of the atoms' spin on two Mo, its nearest W (at first 2.40 Å away) moves about 0.05 Å inwards, and its 2 nearest Mo (at first 2.41 Å away) move about 0.05 Å outwards.", "The remaining notes are on the crystal's structure and ground state.", "The crystal's relaxation moved far from the starting structure."]}, "run_times": {"this_property": ["Our DFT code, r²SCAN DFPT permittivity and Born charges with their ground state (6 atoms, 168 k-points, further k-points of its own for the field's response): 8 s on 16 vCPUs (AMD EPYC).", "Our DFT code, RPA@r²SCAN dielectric matrix at one q-point with its ground state (6 atoms, 9 k-points, 990 empty bands, 150 eV screening cutoff): 16 s on 16 vCPUs (AMD EPYC).", "Our DFT code, DD-RSH-CAM single point (6 atoms, 150 k-points): 42 s on 16 vCPUs (AMD EPYC).", "Our DFT code, DD-RSH-CAM's screened stand-in single point with band energies (6 atoms, 150 k-points, bands at 4 k-points): 67 s on 16 vCPUs (AMD EPYC).", "Our DFT code, r²SCAN single point, 2 runs (6 atoms): 4 s (105 k-points) and 7 s (324 k-points) on 4 vCPUs (AMD EPYC).", "Our DFT code, r²SCAN single point with band energies, 4 runs (6 atoms): from 5 s (105 k-points, bands at 39 k-points) to 9 s (243 k-points, bands at 4 k-points) on 4 vCPUs (AMD EPYC), summing to 31 s.", "Our DFT code, HSE06 single point with band energies (6 atoms, 150 k-points, bands at 4 k-points): 50 s on 16 vCPUs (AMD EPYC).", "Our DFT code, r²SCAN DFPT Γ-point phonons, permittivity and Born charges with their ground state (6 atoms, 168 k-points, further k-points of its own for the field's response): 18 s on 16 vCPUs (AMD EPYC).", "pydefect, finite-size charge corrections, 19 runs: 2 to 3 s each on 4 vCPUs (AMD EPYC), summing to 47 s.", "Its runs, timed or not, include those on the perfect crystal, and the semilocal search for the defect's structures."]}}